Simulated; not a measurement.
{"material": "amorphous Zr₅₅Ti₂₅Hf₂₀ oxide", "nominal_atomic_percent": {"Hf": 6.67, "O": 66.67, "Ti": 8.33, "Zr": 18.33}, "how_its_cells_were_made": "The learned potential PET-MAD-S 1.6 cooled 6 melts of about 100 atoms (starting temperature 3600 to 4100 K) at 80 to 90 K/ps, with its pressure corrected to DFT's, to 45% of their starting temperature, and then to 300 K in a few ps. VASP, in r²SCAN+rVV10 without spin, then relaxed each glass's atoms and volume at 0 K. Springs kept the hot anions from pairing. So fast a quench leaves more disorder than a real glass has, and the composition may really crystallise or unmix.", "cell": "Number 3 of 6. One cell's values scatter about the glass's.", "atoms_in_the_cell": {"Hf": 7, "O": 68, "Ti": 8, "Zr": 19}, "structure": {"method": "A learned potential's quench, last relaxed in r²SCAN+rVV10 by our DFT code.", "cubic_cell_side_angstrom": 10.625, "positions_angstrom": {"Hf": [[1.26, 6.08, 2.0], [0.69, 10.55, 5.05], [5.19, 3.99, 8.07], [6.86, 7.12, 7.06], [0.07, 8.26, 7.63], [0.52, 1.05, 8.11], [4.55, 4.69, 1.0]], "O": [[7.78, 2.83, 5.33], [6.54, 4.61, 1.27], [6.15, 9.02, 6.23], [8.28, 10.32, 1.88], [9.98, 10.21, 6.67], [4.25, 2.07, 7.94], [6.99, 2.15, 2.97], [0.69, 4.05, 2.48], [2.59, 10.4, 4.38], [5.5, 10.16, 2.95], [3.49, 10.47, 9.44], [7.73, 2.01, 0.42], [4.47, 1.87, 4.2], [10.07, 7.73, 9.5], [2.14, 3.53, 5.13], [8.52, 8.51, 7.74], [10.22, 1.75, 4.97], [5.83, 0.77, 9.74], [1.53, 8.95, 6.13], [9.67, 4.7, 8.83], [8.93, 5.19, 0.96], [3.14, 4.69, 8.45], [8.68, 10.6, 9.82], [10.15, 4.5, 4.97], [8.11, 5.55, 6.45], [7.87, 4.98, 3.34], [4.69, 1.58, 1.37], [5.38, 5.95, 7.74], [6.17, 9.12, 0.49], [3.8, 8.54, 7.44], [8.12, 8.09, 5.45], [4.16, 8.29, 4.29], [5.02, 3.45, 10.02], [10.23, 6.71, 3.03], [10.4, 2.37, 0.36], [8.41, 7.56, 0.79], [4.7, 4.51, 3.19], [0.88, 9.87, 8.84], [4.17, 0.09, 6.29], [5.99, 6.63, 5.04], [3.32, 9.39, 1.6], [7.06, 0.34, 7.49], [10.46, 6.93, 6.01], [1.71, 2.29, 9.15], [3.32, 6.3, 1.88], [0.99, 7.98, 1.34], [2.98, 7.94, 10.02], [4.93, 3.63, 6.03], [6.08, 8.45, 8.67], [0.07, 10.2, 0.97], [1.45, 6.62, 7.96], [5.73, 7.02, 2.32], [0.76, 5.49, 0.06], [1.65, 1.19, 6.54], [7.15, 3.41, 8.06], [1.95, 6.01, 4.01], [9.39, 2.03, 7.98], [2.28, 0.94, 0.85], [3.31, 6.26, 6.1], [7.76, 6.55, 9.13], [7.76, 10.56, 4.68], [0.6, 4.02, 7.17], [2.73, 3.56, 0.66], [9.45, 2.02, 2.61], [7.97, 7.66, 3.17], [10.27, 9.58, 3.77], [4.73, 6.19, 10.32], [1.65, 1.79, 3.1]], "Ti": [[0.67, 3.16, 4.16], [9.38, 0.76, 0.82], [7.44, 6.26, 1.93], [9.35, 6.08, 9.96], [8.05, 9.81, 6.39], [8.43, 1.54, 4.17], [1.32, 2.57, 1.38], [3.32, 9.12, 5.73]], "Zr": [[9.11, 3.85, 6.9], [4.02, 6.24, 4.16], [6.36, 0.38, 1.29], [4.52, 7.9, 0.86], [6.34, 8.55, 4.18], [3.51, 0.52, 2.7], [1.23, 4.34, 9.1], [8.3, 3.49, 1.71], [3.54, 6.76, 8.41], [3.73, 1.78, 10.05], [7.81, 8.59, 9.75], [1.87, 9.52, 0.06], [9.79, 8.59, 2.16], [5.9, 3.33, 4.27], [1.4, 5.59, 5.99], [7.55, 1.66, 8.96], [8.97, 6.36, 4.64], [5.06, 10.14, 8.07], [3.49, 2.03, 5.99]]}}, "density": {"method": "The volume that VASP's r²SCAN+rVV10 gave after the learned potential's quench.", "known_error": "It was 4% from the measured density (root mean square) in 45 oxide glasses and dense films.", "g_per_cm3": 6.16}, "thermal_conductivity": {"method": "Calculated by the harmonic theory of Allen and Feldman, in r²SCAN+rVV10 without spin, by our plane-wave PAW DFT code. That relaxed the cell's atoms again at its volume, to 0.003 eV/Å, and found its force constants by perturbation theory, at 500 eV and Γ. They were interpolated to 4×4×4 wavevectors, with the long-ranged forces of the Born charges. A mode's diffusivity sums its couplings to the others by the heat flux, and we gave that sum's delta function a Gaussian's standard deviation of 1.1 meV, which is four spacings of the lower half of the modes. The modes have Bose–Einstein statistics, and the structure is frozen at every temperature. Anharmonicity, the long free paths of sound waves, any electrons' heat and a film's interfaces are left out.", "known_error": "It usually reads low, and it failed its check on films. For about 55 bulk oxide glasses at room temperature, it gave a median 0.8 of the measured value, and 0.65 to 1.1 for eight in ten. About a quarter of those were measured as diffusivities, which we multiplied by our own heat capacities. For 19 oxide and nitride films the median was 0.8 too, but that range was 0.5 to 1.6, and it predicted the changes between one laboratory's films no better than assuming none. In–Zn and In–Ga–Zn oxides read 0.45 to 0.75, and no oxide of Hf or Zr could be checked. Other temperatures are nearly unchecked, and the cold values can be much lower still, as Si₃N₄'s was at 100 K.", "at_300_k_w_per_m_k": 1.02, "along_x_y_and_z_at_300_k_w_per_m_k": [1.01, 1.01, 1.05], "by_temperature_w_per_m_k": {"100 K": 0.469, "150 K": 0.68, "200 K": 0.834, "250 K": 0.943, "300 K": 1.02, "400 K": 1.11, "500 K": 1.17, "600 K": 1.2}}, "dielectric_response": {"method": "Perturbation theory in r²SCAN+rVV10 by our DFT code, on a shifted 2×2×2 mesh, with the ions' part from the harmonic modes at Γ. One soft mode can dominate that part in a cell.", "known_error": "These weren't themselves checked against measurements. In 356 oxide cells both constants were a median 2% above those of a method in VASP, whose static constant erred by about 25% against measured oxides. That one was 1.6 to 1.8 times too high for five of nine films with much La or Zr, and only 0.4 to 0.6 of the four highest measured constants, those of Nb₂O₅, SrTa₂O₆, LaLuO₃ and a bismuth borate.", "electronic_dielectric_constant": 4.97, "static_dielectric_constant": 24.9, "mean_born_charges_e": {"Hf": 5.33, "O": -2.6, "Ti": 4.89, "Zr": 5.3}}, "run_times": ["r²SCAN+rVV10 relaxation, perturbation theory with a field and Allen–Feldman sums in our DFT code (102 atoms): 637 s on 16 vCPUs (AMD EPYC)."]}